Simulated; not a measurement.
{"formula": "GeSb2Te4", "space_group": "R3m", "property": "effective masses", "method": {"name": "r²SCAN+rVV10 without spin–orbit coupling or phonons, as the bare bands' conductivity masses, averaged over each edge's carriers at 300 K", "program": "The DFT code and BoltzTraP2 26.3.1", "known_error": "In our tests on two lead chalcogenides, of whose gaps spin–orbit coupling takes much, masses without it were about four times the measured ones or more."}, "notes": ["A carrier's mass is the harmonic mean over directions.", "The distance to the next band is the least at one k-point, among the states within 0.1 eV of the edge.", "Coordinates of k are in the reciprocal axes of the conventional cell.", "The remaining notes are on the crystal's structure and ground state.", "Without spin–orbit coupling, a narrow gap in r²SCAN+rVV10 of a compound of Sb, Te, Hg or Tl can be too wide as well as too narrow.", "With spin–orbit coupling a gap in r²SCAN+rVV10 is usually too narrow, so it needn't be nearer the real one than the gap without."], "caution": "Some of these results are doubtful; see the notes after them.", "structure": {"cell": {"a": 4.223, "c": 42.779}, "sites": [["Ge", "3a", 0, 0, 0], ["Sb", "3a", 0, 0, 0.2422], ["Sb", "3a", 0, 0, 0.4816], ["Te", "3a", 0, 0, 0.1081], ["Te", "3a", 0, 0, 0.3663], ["Te", "3a", 0, 0, 0.6164], ["Te", "3a", 0, 0, 0.8624]], "relaxed_in": "r²SCAN+rVV10", "starting_structure": "a calculated one from the Materials Project"}, "values": {"electron_mass_mₑ": 0.31, "electron_masses_by_direction_mₑ": {"in the ab plane": 0.23, "along c": 0.89}, "electron_density_of_states_mass_mₑ": 1.3, "effective_density_of_conduction_states_at_300_K_per_cm3": 3.7e+19, "conduction_bottom_at": "near k = (0.05, 0, 0.36)", "distance_to_the_next_conduction_band_eV": 0.0, "hole_mass_mₑ": 0.24, "hole_masses_by_direction_mₑ": {"in the ab plane": 0.2, "along c": 0.38}, "hole_density_of_states_mass_mₑ": 0.53, "effective_density_of_valence_states_at_300_K_per_cm3": 9.6e+18, "valence_top_at": "zone-boundary point k = (0, 0, 1.5)", "distance_to_the_next_valence_band_eV": 0.51}, "ground_state": {"method": "r²SCAN+rVV10", "program": "dft", "energy_above_hull_meV_per_atom": 17, "magnetic_order": "none"}, "notes_on_the_results": {"notes": ["Spin–orbit coupling, which is left out, takes much of HSE06's gap, so the real masses may be far from these, and even several times lighter.", "With spin–orbit coupling HSE06 leaves little or no gap, so the real crystal may be a semimetal without these band edges.", "The remaining notes are on the crystal's structure and ground state.", "The crystal's relaxation moved far from the starting structure.", "Another structure of this formula, one from Alexandria in space group R-3m, lies 9 meV per atom below the crystal."]}, "run_times": {"this_property": ["r²SCAN+rVV10 single point with band energies, 2 runs (7 atoms, 121 k-points): 8 s (bands at 1 k-point) and 12 s (bands at 30 k-points) on 4 vCPUs (AMD EPYC).", "r²SCAN+rVV10 single point with band energies, 5 runs (7 atoms, 121 k-points): from 10 s (bands at 196 k-points) to 19 s (bands at 320 k-points) on 16 vCPUs (AMD EPYC), summing to 78 s.", "BoltzTraP2, band interpolation and Boltzmann transport (7 atoms, 4 bands, 706 irreducible k-points): 19 s on 4 vCPUs (AMD EPYC).", "Together these used 23 vCPU-minutes."]}}